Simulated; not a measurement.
{"formula": "Sc2MoInC", "space_group": "P4/mmm", "property": "electric field gradients and quadrupole couplings", "method": {"name": "r²SCAN", "program": "dft", "known_error": "In our tests on 74 crystals, 83 quadrupole couplings of various elements lay typically 10% from the measured ones, and within 25% four times in five, though small ones can be far off."}, "notes": ["The gradients are for atoms at rest. Vzz is the tensor's principal value of largest size. A coupling is the size of eQVzz/h, for the isotope's tabulated quadrupole moment Q (Stone, IAEA, INDC(NDS)-0833, 2021).", "Spin–orbit coupling is left out, which can move the gradients at and beside In. In our tests it moved some heavy elements' by next to nothing, and Bi's in Bi₂Se₃ by over half."], "caution": "Some of these results are doubtful; see the notes after them.", "structure": {"cell": {"a": 4.564, "c": 4.123}, "sites": [["Sc", "2e", 0, 0.5, 0.5], ["Mo", "1a", 0, 0, 0], ["In", "1c", 0.5, 0.5, 0], ["C", "1b", 0, 0, 0.5]], "relaxed_in": "r²SCAN", "starting_structure": "a calculated one from the Alexandria database"}, "values": {"sites": {"Sc": {"Vzz_1e21_V_per_m2": -7.7, "asymmetry": 0.51, "isotope": "45Sc", "quadrupole_coupling_size_MHz": 40.9, "highest_NQR_line_MHz": 8.53}, "Mo": {"Vzz_1e21_V_per_m2": -32.1, "asymmetry": 0.0, "isotope": "95Mo", "quadrupole_coupling_size_MHz": 17.1, "highest_NQR_line_MHz": 5.12}, "In": {"Vzz_1e21_V_per_m2": -3.75, "asymmetry": 0.0, "Vzz_axis": "along c", "isotope": "115In", "quadrupole_coupling_size_MHz": 70.1, "highest_NQR_line_MHz": 11.7}, "C": {"Vzz_1e21_V_per_m2": -2.38, "asymmetry": 0.0}}}, "ground_state": {"method": "r²SCAN", "program": "dft", "energy_above_hull_meV_per_atom": 106, "magnetic_order": "none"}, "notes_on_the_results": {"notes": ["By Löwdin's projections, In's p orbital along the axis of Vzz holds 0.94 electrons, and the two across it 0.88 each on average. These counts move charge from anions to cations, so they compare only between sites with like neighbours, and to about 0.03 electron. In our tests an imbalance of under 0.2 electron followed the gradient poorly.", "At Sc, Mo and C, a coarser mesh of k-points may change the gradient by up to a quarter, or by 0.04 × 10²¹ V/m² where it is small."]}, "run_times": {"this_property": ["r²SCAN single point with electric field gradients, 2 runs (5 atoms): 13 s (2,178 k-points) and 24 s (4,536 k-points) on 4 vCPUs (AMD EPYC).", "r²SCAN single point (5 atoms, 1,008 k-points): 14 s on 4 vCPUs (AMD EPYC).", "Together these used 3.4 vCPU-minutes."]}}